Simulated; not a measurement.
{"formula": "Sc4Ga3", "space_group": "R-3", "property": "electric field gradients and quadrupole couplings", "method": {"name": "r²SCAN", "program": "dft", "known_error": "In our tests on 74 crystals, none a known magnet or with a U, 83 quadrupole couplings lay typically 10% from the measured ones, but small ones can be far off, and in four salts with nearly degenerate d orbitals Fe's Mössbauer splittings were mostly 1.6 to 3 times too large."}, "notes": ["The gradients are for atoms at rest. Vzz is the tensor's principal value of largest size. A coupling is the size of eQVzz/h, for the isotope's tabulated quadrupole moment Q (Stone, IAEA, INDC(NDS)-0833, 2021). A site's number counts its element's sites in the structure's order.", "The gradients are those of the magnetic state, whose order, uneven filling of the orbitals or slight distortion can give a site a gradient or an asymmetry that the structure's symmetry forbids. Where it makes a site's atoms differ, the largest is given. An NQR line leaves out the hyperfine field of that order, which would split it.", "The remaining notes are on the crystal's structure and ground state.", "r²SCAN can give a metal moments that are too large, or that the real one lacks, and can choose the wrong order."], "caution": "Some of these results are doubtful; see the notes after them.", "structure": {"cell": {"a": 12.64, "c": 5.907}, "sites": [["Sc", "3a", 0, 0, 0], ["Sc", "3b", 0, 0, 0.5], ["Sc", "18f", 0.0526, 0.2521, 0.1791], ["Ga", "18f", 0.0487, 0.2241, 0.7001]], "relaxed_in": "r²SCAN", "starting_structure": "a calculated one from the Alexandria database"}, "values": {"sites": {"Sc1": {"Vzz_1e21_V_per_m2": 0.78, "asymmetry": 0.0, "isotope": "45Sc", "quadrupole_coupling_size_MHz": 4.13, "highest_NQR_line_MHz": 0.886}, "Sc2": {"Vzz_1e21_V_per_m2": 0.18, "asymmetry": 0.0, "isotope": "45Sc", "quadrupole_coupling_size_MHz": 0.956, "highest_NQR_line_MHz": 0.205}, "Sc3": {"Vzz_1e21_V_per_m2": -0.9, "asymmetry": 0.89, "isotope": "45Sc", "quadrupole_coupling_size_MHz": 4.8, "highest_NQR_line_MHz": 0.941}, "Ga": {"Vzz_1e21_V_per_m2": 3.49, "asymmetry": 0.8, "Vzz_axis": "at 65° to its shortest bond (to Sc)", "isotope": "69Ga", "quadrupole_coupling_size_MHz": 14.4, "highest_NQR_line_MHz": 7.94}}}, "ground_state": {"method": "r²SCAN", "program": "dft", "energy_above_hull_meV_per_atom": 76, "magnetic_order": "antiferromagnetic"}, "notes_on_the_results": {"notes": ["By Löwdin's projections, Ga's p orbital along the axis of Vzz holds 0.81 electrons, and the two across it 0.93 each on average. These counts move charge from anions to cations, so they compare only between sites with like neighbours, and to about 0.03 electron. In our tests an imbalance of under 0.2 electron followed the gradient poorly.", "At Sc1, Sc2 and Sc3, a coarser mesh of k-points may change the gradient by up to a quarter, or by 0.04 × 10²¹ V/m² where it is small.", "Where the asymmetry is near 1, Vzz's sign and axis say little."]}, "run_times": {"this_property": ["r²SCAN single point with electric field gradients, 2 runs (28 atoms, spin-polarised): 86 s (5×5×5 k-mesh) and 97 s (176 k-points) on 16 vCPUs (AMD EPYC).", "r²SCAN single point (28 atoms, 160 k-points, spin-polarised): 2.0 min on 16 vCPUs (AMD EPYC).", "Together these used 81 vCPU-minutes."]}}